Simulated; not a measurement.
{"formula": "La2Pd5Cu2In", "space_group": "P4/mbm", "property": "plasma frequency and Fermi velocity", "method": {"name": "r²SCAN", "program": "The DFT code and BoltzTraP2 26.3.1", "known_error": "In our tests on 28 metals, its plasma frequencies missed the measured ones by 13% in the median and were mostly too high, most of all in the magnets Fe and FeSn, at 1.7 and 2.6 times the measured."}, "notes": ["BoltzTraP2 interpolated the bands from 405 irreducible k-points. The sums over the Fermi surface are at 300 K, without spin–orbit coupling. The plasma frequency is Drude's, unscreened. All electrons are taken to have one mean free path λ, which isn't calculated. Correlations that make electrons heavier are left out."], "structure": {"cell": {"a": 9.706, "c": 3.879}, "sites": [["La", "4g", 0.1763, 0.6763, 0], ["Pd", "2c", 0, 0.5, 0.5], ["Pd", "8j", 0.0657, 0.2098, 0.5], ["Cu", "4g", 0.3787, 0.8787, 0], ["In", "2a", 0, 0, 0]], "relaxed_in": "r²SCAN", "starting_structure": "a calculated one from the Alexandria database"}, "values": {"plasma_frequency_eV": 2.91, "rms_fermi_velocity_1e5_m_per_s": 4.42, "resistivity_times_mean_free_path_1e-16_ohm_m2": 28.4, "lowest_plasma_frequency_eV": 2.67, "highest_plasma_frequency_eV": 3.33, "resistivity_times_mean_free_path_along_best_axis_1e-16_ohm_m2": 22.3, "resistivity_times_mean_free_path_along_worst_axis_1e-16_ohm_m2": 33.0}, "ground_state": {"method": "r²SCAN", "program": "dft", "energy_above_hull_meV_per_atom": 19, "magnetic_order": "none"}, "notes_on_the_results": {"notes": ["The plasma frequency is 2.67 eV in the ab plane and 3.33 along c, with a root mean square of 2.91. On their own k-mesh, these sums have 0.30 states per eV and atom at the Fermi level.", "The resistivity times λ is 33.0 × 10⁻¹⁶ Ω m² in the ab plane and 22.3 along c, with a harmonic mean of 28.4."]}, "run_times": {"this_property": ["r²SCAN single point with band energies, 7 runs (20 atoms, 112 k-points): from 19 s (bands at 33 k-points) to 76 s (bands at 405 k-points) on 16 vCPUs, summing to 5.6 min.", "BoltzTraP2, band interpolation and Boltzmann transport, 4 runs (20 atoms, 10 bands): from 2 s (33 irreducible k-points) to 6 s (405 irreducible k-points) on 4 vCPUs (Intel Xeon), summing to 14 s.", "Together these used 90 vCPU-minutes."]}}